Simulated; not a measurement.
{"formula": "Sr2MgWO6", "space_group": "I4/m", "property": "Bader charges", "method": {"name": "r²SCAN, with Bader's analysis of the density", "program": "our DFT code", "known_error": "In our tests on over 100 crystals, our DFT code's and VASP's mean charges of an element differed by 0.01 e in the median, and by about 0.3 e at most, in perchlorates, where our DFT code's match a calculation with all the electrons."}, "notes": ["A Bader charge is not an oxidation state: in a salt it's usually smaller, and in an alloy it also counts how the atoms share the space.", "Our own script averages the atoms' charges, and gives any maximum of the density on a bond between two like atoms of a non-metal or metalloid to those atoms.", "The values leave out spin–orbit coupling.", "The remaining notes are on the crystal's structure and ground state.", "In a wide-gap oxide of Ti, V, Nb, Ta, Mo or W, the gap in r²SCAN is typically 0 to 15% below the measured edge of absorption, by our tests."], "values": {"mean_charges_e": {"Sr": 1.64, "Mg": 1.76, "W": 3.13, "O": -1.36}, "mean_basin_volumes_Å3": {"Sr": 15.8, "Mg": 4.5, "W": 8.3, "O": 13.2}}, "structure": {"cell": {"a": 5.57, "c": 7.971}, "sites": [["Sr", "4d", 0, 0.5, 0.25], ["Mg", "2a", 0, 0, 0], ["W", "2b", 0, 0, 0.5], ["O", "4e", 0, 0, 0.259], ["O", "8h", 0.2237, 0.2946, 0]], "relaxed_in": "r²SCAN", "starting_structure": "a calculated one from the Materials Project"}, "ground_state": {"method": "r²SCAN", "program": "our DFT code", "energy_above_hull_meV_per_atom": 0, "magnetic_order": "none"}, "run_times": {"this_property": ["Our DFT code, r²SCAN single point with Bader charges (10 atoms, 300 k-points): 7 s on 4 vCPUs (AMD EPYC)."]}}